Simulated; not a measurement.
{"formula": "ZrTiTaNb", "space_group": "F-43m", "property": "orbital make-up of the electronic states", "method": {"name": "r²SCAN, with Löwdin's projections of the states", "program": "our DFT code", "known_error": "In our tests on 61 crystals, our DFT code and VASP agreed within 0.05 eV on a centre and 1 point on a share nine times in ten, but another choice of orbitals often changes a share by 10 to 60% of itself, and typically moves a centre by 0.1 eV, or by 0.3 for an early metal's d and 0.7 for a metal's p."}, "notes": ["Our DFT code projects the states on free atoms' orbitals, made orthogonal by Löwdin's method, and our own script averages over energy, so counts and shares are approximate.", "A shell's centre is the mean energy of the middle 80% of its filled states, over all its element's atoms, and its marks are the means around their 10% and 90% points. Its count includes its share of the bonds, so a formally empty shell has one too.", "Energies are from the Fermi level, and states are counted down to −17 eV. A shell may have gaps between its marks, so its centre is a mean and needn't be a level. Weight in a distant band can pull a mark far out, and the centre too.", "Densities of states are of both spins, and are converged to about 5%, except beside narrow peaks and in dips. Those at the Fermi level are averaged over about 0.1 eV, so beside a steep edge they take in its tail.", "The rest of the states lies in shells that aren't named, such as most elements' outer s, or in no orbital, as between the atoms. Most metals' empty p shells aren't projected on, so their neighbours' counts and shares take in part of that weight.", "These states are calculated without spin–orbit coupling, which would split Ta 5d.", "The remaining notes are on the crystal's structure and ground state.", "r²SCAN can give a metal moments that are too large, or that the real one lacks, and can choose the wrong order."], "structure": {"cell": {"a": 6.737}, "sites": [["Zr", "4a", 0, 0, 0], ["Ti", "4c", 0.25, 0.25, 0.25], ["Ta", "4b", 0.5, 0.5, 0.5], ["Nb", "4d", 0.75, 0.75, 0.75]], "relaxed_in": "r²SCAN", "starting_structure": "a calculated one from the Alexandria database"}, "values": {"filled_shells": {"Zr 4d": {"electrons_per_atom": 3.2, "centre_eV": -1.59, "lower_mark_eV": -3.3, "upper_mark_eV": -0.3}, "Ti 3d": {"electrons_per_atom": 2.8, "centre_eV": -1.25, "lower_mark_eV": -2.8, "upper_mark_eV": -0.2}, "Ta 5d": {"electrons_per_atom": 4.0, "centre_eV": -1.51, "lower_mark_eV": -2.9, "upper_mark_eV": -0.4}, "Nb 4d": {"electrons_per_atom": 4.4, "centre_eV": -1.54, "lower_mark_eV": -3.1, "upper_mark_eV": -0.4}}, "states_at_the_fermi_level_per_eV_per_atom": 1.25, "mean_states_per_eV_per_atom_in_ranges_from_the_fermi_level": {"−1.5 to 0 eV": 1.48, "−0.3 to 0 eV": 1.32, "0 to 0.3 eV": 1.31, "0 to 1.5 eV": 0.94}, "shares_at_the_fermi_level_percent": {"Nb 4d": 23, "Ti 3d": 22, "Zr 4d": 20, "Ta 5d": 19, "the rest": 16}, "states_at_the_fermi_level_per_eV_per_atom_of_its_element": {"Zr 4d": 1.02, "Ti 3d": 1.09, "Ta 5d": 0.94, "Nb 4d": 1.16}}, "ground_state": {"method": "r²SCAN", "program": "our DFT code", "energy_above_hull_meV_per_atom": 90, "magnetic_order": "ferromagnetic"}, "notes_on_the_results": {"notes": ["Within 1.5 eV of the Fermi level the density of states, per eV and atom and averaged over about 0.1 eV, is highest (2.38) at −1.15 eV. It stays above half of that from −1.33 to +0.53 eV. Within 1.5 eV of the Fermi level it is lowest (0.43) at the upper end of that range."]}, "run_times": {"this_property": ["Our DFT code, r²SCAN single point with density of states (4 atoms, 9×9×9 k-mesh, 17×17×17 k-mesh for the density of states, spin-polarised): 65 s on 4 vCPUs (Intel Xeon)."]}}